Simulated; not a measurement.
{"formula": "V2CuZn", "space_group": "Pmma", "property": "Bader charges", "method": {"name": "r²SCAN, with Bader's analysis of the density", "program": "our DFT code", "known_error": "In our tests on over 100 crystals, our DFT code's and VASP's mean charges of an element differed by 0.01 e in the median, and by about 0.3 e at most, in perchlorates, where our DFT code's match a calculation with all the electrons."}, "notes": ["Sites are numbered by element in the order of the structure's list, and are given only where an element's atoms differ by 0.05 e or more.", "A Bader charge is not an oxidation state: in a salt it's usually smaller, and in an alloy it also counts how the atoms share the space.", "Our own script averages the atoms' charges, and gives any maximum of the density on a bond between two like atoms of a non-metal or metalloid to those atoms.", "Electrons between the atoms, as in an electride, count as an atom's unless the density has a maximum there."], "structure": {"cell": {"a": 3.199, "b": 3.87, "c": 8.314}, "sites": [["V", "2e", 0.25, 0, 0.1253], ["V", "2f", 0.25, 0.5, 0.8783], ["Cu", "2e", 0.25, 0, 0.6227], ["Zn", "2f", 0.25, 0.5, 0.3784]], "relaxed_in": "r²SCAN", "starting_structure": "a calculated one from the Alexandria database"}, "values": {"mean_charges_e": {"V": 0.3, "Cu": -0.44, "Zn": -0.16}, "charges_of_unlike_sites_e": {"V1": 0.33, "V2": 0.27}, "mean_basin_volumes_Å3": {"V": 12.2, "Cu": 13.7, "Zn": 13.4}}, "ground_state": {"method": "r²SCAN", "program": "our DFT code", "energy_above_hull_meV_per_atom": 5, "magnetic_order": "none"}, "run_times": {"this_property": ["Our DFT code, r²SCAN single point with Bader charges (8 atoms, 792 k-points): 51 s on 4 vCPUs (AMD EPYC)."]}}